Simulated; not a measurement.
{"formula": "Mg6PtAu5", "space_group": "Immm", "property": "electric field gradients and quadrupole couplings", "method": {"name": "r²SCAN", "program": "dft", "known_error": "In our tests on 74 crystals, 83 quadrupole couplings of various elements lay typically 10% from the measured ones, and within 25% four times in five, though small ones can be far off."}, "notes": ["Spin–orbit coupling is left out, which can move the gradients at and beside Pt and Au. In our tests it moved some heavy elements' by next to nothing, and Bi's in Bi₂Se₃ by over half."], "caution": "Some of these results are doubtful; see the notes after them.", "values": {"sites": null}, "structure": {"cell": {"a": 4.585, "b": 6.526, "c": 13.758}, "sites": [["Mg", "4g", 0, 0.242, 0], ["Mg", "8l", 0, 0.2539, 0.3366], ["Pt", "2b", 0, 0.5, 0.5], ["Au", "2c", 0.5, 0.5, 0], ["Au", "4i", 0, 0, 0.1683], ["Au", "4j", 0.5, 0, 0.3331]], "relaxed_in": "r²SCAN", "starting_structure": "a calculated one from the Alexandria database"}, "ground_state": {"method": "r²SCAN", "program": "dft", "energy_above_hull_meV_per_atom": 7, "magnetic_order": "none"}, "notes_on_the_results": {"notes": ["The gradients are for atoms at rest. Vzz is the tensor's principal value of largest size, in 10²¹ V/m², and η its asymmetry. C_Q is the size of eQVzz/h, for ¹⁹⁷Au, which has spin 3/2 and Q = +547 mb (Stone, IAEA, INDC(NDS)-0833, 2021). A site's number counts its element's sites in the structure's order. None is given as a value, since a gradient at Au didn't settle.", "At Au1, Vzz = −6.83 along b and η = 0.29, so ¹⁹⁷Au has C_Q = 90.4 MHz and its NQR line at 45.8 MHz. A coarser mesh of k-points changes it by 13%.", "At Au2, Vzz = +3.48 along b and η = 0.26, so ¹⁹⁷Au has C_Q = 46.0 MHz and its NQR line at 23.3 MHz. A coarser mesh of k-points changes it by 19%.", "The gradient at Au3 didn't settle, since its Vzz of about −0.65 changes by 0.83 on a coarser mesh of k-points.", "By Löwdin's projections, Au1's d orbitals hold 9.83 electrons, and dxy + dx²−y² − (dxz + dyz)/2 − dz² is 0.00, with z along the axis of Vzz; Au2's d orbitals hold 9.83 electrons, and dxy + dx²−y² − (dxz + dyz)/2 − dz² is 0.00, with z along the axis of Vzz. These counts move charge from anions to cations, so they compare only between sites with like neighbours, and to about 0.03 electron. A positive imbalance makes Vzz more positive, but uneven p orbitals, which aren't counted, often outweigh it.", "Vzz at other sites: Mg1 −0.39 (with η = 0.81, so of unsure sign), Mg2 −0.41, Pt +1.41. Vzz at Pt is unsure, since it changes much with the k-points.", "At another element's site that isn't called unsure, a coarser mesh of k-points may change the gradient by up to a quarter, or by 0.04 × 10²¹ V/m² where it is small."]}, "run_times": {"this_property": ["r²SCAN single point with electric field gradients, 2 runs (12 atoms, 800 eV cutoff): 25 s (480 k-points) and 40 s (960 k-points) on 16 vCPUs (AMD EPYC).", "r²SCAN single point (12 atoms, 480 k-points): 15 s on 16 vCPUs (AMD EPYC).", "Together these used 21 vCPU-minutes."]}}